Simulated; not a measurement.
{"formula": "W3Se4S2", "space_group": "P-6m2", "property": "point defect", "of": {"defect": "Nb on W's site", "site": ["W", "1a", 0, 0, 0]}, "method": {"name": "r²SCAN+rVV10 supercell at one k-point, searched from several starting structures in PBEsol, corrected for its size, and set against HSE06's band edges", "program": "VASP 6.6.1, with our DFT code for the band edges and the permittivity, and pydefect 0.10.1 for the correction", "known_error": "Twenty-four acceptors' levels were 0.26 eV from measured ones on average, and mostly too deep; formation energies were 0.5 eV off for Schottky and Frenkel pairs, nearly all in halides, and a like calculation of neutral oxygen vacancies was 0.8 eV off."}, "notes": ["Each charge's spin was chosen at a k-point that splits degenerate levels, and in PBEsol unless another came close there, so a higher one may be the true one. Only the nearest neighbours are listed, so longer bonds may be left out.", "The remaining notes are on the crystal's structure and ground state.", "With spin–orbit coupling a gap in r²SCAN+rVV10 is usually too narrow, so it needn't be nearer the real one than the gap without."], "caution": "Some of these results are doubtful; see the notes after them.", "structure": {"cell": {"a": 3.253, "c": 20.001}, "sites": [["W", "1a", 0, 0, 0], ["W", "2h", "1/3", "2/3", 0.3197], ["Se", "2g", 0, 0, 0.2356], ["Se", "2g", 0, 0, 0.4038], ["S", "2h", "1/3", "2/3", 0.0768]], "relaxed_in": "r²SCAN+rVV10", "starting_structure": "a calculated one from the Alexandria database"}, "values": {"host_band_gap_eV": 1.07, "stable_charges": [0, -1], "further_charges_may_be_stable": true, "transition_levels": [{"charges": "0/-1", "above_valence_band_eV": 0.11, "below_conduction_band_eV": 0.96, "kind": "shallow acceptor"}], "formation_energy_with_fermi_level_at_valence_band_top_eV": {"0": 0.04, "-1": 0.15}, "formation_energy_with_fermi_level_in_mid_gap_eV": -0.39, "growth_for_these_energies": {"favours_the_defect": "most", "chemical_potentials_from_elements_at_0_K_eV": {"Nb": -1.81, "W": -0.63}, "in_equilibrium_with": ["the phases into which the crystal would decompose, in its place", "solid WSe₂ from the Materials Project", "solid NbSe₂ from the Materials Project"]}}, "ground_state": {"method": "r²SCAN+rVV10", "program": "our DFT code", "energy_above_hull_meV_per_atom": 21, "magnetic_order": "none"}, "notes_on_the_results": {"notes": ["The perfect crystal gains by a distortion that a defect or a carrier set off in another calculation, so it is probably unstable at 0 K, and these numbers are for the undistorted form.", "Charges from +1 to −1 were calculated, in a supercell of 81 atoms whose images lie 9.8 Å apart. There, at one mean-value k-point, away from Γ, VASP relaxed ten defect structures with PBEsol, and then, with r²SCAN+rVV10, the best at each charge that the defect held. A relaxation stops, often at its first step in the second functional, once it is predicted to gain under 4 meV more in the first or 8 meV in the second, and that gain is counted. One that runs out of steps may have up to 50 meV left. The size correction (after Kumagai and Oba) uses a static permittivity of 5.3 to 13.9 by axis. Of two sites it is on the one that is lowest at a charge of +1, by 0.59 eV in PBEsol. Its other charges were started only there, and on another site its levels may differ.", "Aligned by the mean electrostatic potential, HSE06's valence-band top lies 0.21 eV below r²SCAN+rVV10's, and its conduction-band bottom 0.10 eV above r²SCAN+rVV10's, whose gap is 0.77 eV with the supercell's settings. These values leave out spin–orbit coupling, which narrows the ground state's gap by 0.14 eV. Unless it is said below, a deep level stays put while those edges move, so its depth changes by that edge's shift.", "The level (0/−1) is shallow: no deeper state of its hole was found by a search that began in PBEsol, and a hydrogen-like model with a calculated band mass of 0.81 free-electron masses binds it by roughly 0.11 eV.", "At a charge of −1, it has 6 S at 2.47 Å, where W had 6 S at 2.43 Å.", "These energies put the crystal 21 meV per atom above its competing phases of other formulas, which is within the functional's error, so it is taken as level with them, which narrows the chemical potentials' range or fixes them.", "Where Nb has a partly filled d or f shell, its levels are less sure, since r²SCAN misplaces such a shell. At a charge of +1 the defect misses being stable only because an empty level with a wide orbital is taken to move with the valence-band top. If that level is really the defect's own, the defect may turn positive in the gap after all.", "With the Fermi level at the valence-band top, the formation energy is 0.13 eV at a charge of +1. By these runs that charge is never stable, and in a larger cell the defect may not keep it.", "With the Fermi level less than 0.92 eV below the conduction-band bottom its energy is below zero, so it would form until it had pushed the Fermi level back.", "The remaining notes are on the crystal's structure and ground state.", "At its size, the gap in r²SCAN+rVV10 is typically 20 to 40% too narrow, by our tests, and can be under half the real one."]}, "run_times": {"this_property": ["Our DFT code, r²SCAN single point, 2 runs (9 atoms): 12 s (98 k-points) and 19 s (288 k-points) on 4 vCPUs (AMD EPYC).", "Our DFT code, r²SCAN single point with band energies, 3 runs (9 atoms, 200 k-points): from 18 s (bands at 6 k-points) to 24 s (bands at 79 k-points) on 4 vCPUs (AMD EPYC), summing to 65 s.", "Our DFT code, HSE06 single point with band energies (9 atoms, 128 k-points, bands at 3 k-points): 1.8 min on 16 vCPUs (Intel Xeon).", "Our DFT code, HSE06 single point (9 atoms, 128 k-points): 55 s on 16 vCPUs (Intel Xeon).", "Our DFT code, r²SCAN single point with band energies (9 atoms, 162 k-points, bands at 4 k-points): 13 s on 4 vCPUs (Intel Xeon).", "Our DFT code, r²SCAN DFPT Γ-point phonons, permittivity and Born charges with their ground state (9 atoms, 200 k-points, further k-points of its own for the field's response): 65 s on 16 vCPUs (Intel Xeon).", "pydefect, finite-size charge corrections, 10 runs: 2 to 3 s each on 4 vCPUs, summing to 23 s.", "Its runs, timed or not, include those on the perfect crystal, and any on an element, but not those behind its hull of competing phases."]}}